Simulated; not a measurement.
{"formula": "C4H8N6", "space_group": "P2_1/c", "property": "effective masses", "method": {"name": "r²SCAN+rVV10 without spin–orbit coupling or phonons, as the bare bands' conductivity masses, averaged over each edge's carriers at 300 K", "program": "The DFT code and BoltzTraP2 26.3.1"}, "notes": ["A carrier's mass is the harmonic mean over directions.", "The distance to the next band is the least at one k-point, among the states within 0.1 eV of the edge.", "Coordinates of k are in the reciprocal axes of the conventional cell.", "The remaining notes are on the crystal's structure and ground state.", "In a crystal of molecules, the gap in r²SCAN+rVV10 was typically 35 to 45% narrower than by G₀W₀ in our tests."], "values": {"electron_mass_mₑ": 4.1, "electron_masses_by_direction_mₑ": {"at 4° from c": 2.3, "along b": 3.9, "at 4° from the normal to the bc plane": 26}, "electron_density_of_states_mass_mₑ": 4.4, "effective_density_of_conduction_states_at_300_K_per_cm3": 2.3e+20, "conduction_bottom_at": "zone-boundary point k = (0.5, 0, 0)", "distance_to_the_next_conduction_band_eV": 0.07, "hole_mass_mₑ": 6.4, "hole_masses_by_direction_mₑ": {"along b": 2.9, "at 2° from the normal to the bc plane": 12, "at 2° from c": 22}, "hole_density_of_states_mass_mₑ": 9.2, "effective_density_of_valence_states_at_300_K_per_cm3": 7e+20, "valence_top_at": "near k = (0.49, 0.39, −0.01)", "distance_to_the_next_valence_band_eV": 0.0}, "structure": {"cell": {"a": 7.276, "b": 7.425, "c": 11.811, "beta": 98.54}, "sites": [["C", "4e", 0.114, 0.2414, 0.059], ["C", "4e", 0.1212, 0.1679, 0.2699], ["C", "4e", 0.1669, 0.1136, 0.156], ["C", "4e", 0.376, 0.727, 0.053], ["H", "4e", 0.0291, 0.6873, 0.2357], ["H", "4e", 0.0215, 0.1551, 0.584], ["H", "4e", 0.0497, 0.173, 0.9818], ["H", "4e", 0.1697, 0.0677, 0.3348], ["H", "4e", 0.1855, 0.2021, 0.7954], ["H", "4e", 0.239, 0.1937, 0.5373], ["H", "4e", 0.3856, 0.6518, 0.2211], ["H", "4e", 0.4812, 0.5009, 0.1287], ["N", "4e", 0.2512, 0.5387, 0.6542], ["N", "4e", 0.2867, 0.5325, 0.4477], ["N", "4e", 0.3007, 0.6058, 0.5557], ["N", "4e", 0.3499, 0.6532, 0.3861], ["N", "4e", 0.4059, 0.6963, 0.9457], ["N", "4e", 0.4099, 0.6159, 0.1414]], "relaxed_in": "r²SCAN+rVV10", "starting_structure": "a measured one from the Crystallography Open Database"}, "ground_state": {"method": "r²SCAN+rVV10", "program": "dft", "energy_above_hull_meV_per_atom": 265, "magnetic_order": "none"}, "notes_on_the_results": {"on_the_method": {"known_error": "We have no test on crystals of molecules or on bands as narrow as its electrons' and holes', whose masses depend strongly on the functional, and whose real carriers often hop as small polarons."}}, "run_times": {"this_property": ["r²SCAN+rVV10 single point with band energies, 7 runs (72 atoms, 18 k-points): from 22 s (bands at 60 k-points) to 2.4 min (bands at 320 k-points) on 16 vCPUs (Intel Xeon), summing to 6.5 min.", "BoltzTraP2, band interpolation and Boltzmann transport (72 atoms, 7 bands, 537 irreducible k-points): 18 s on 4 vCPUs (AMD EPYC).", "Together these used 1.8 vCPU-hours."]}}